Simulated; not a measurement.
{"material": "BaSn₀.₇₅Ti₀.₂₅O₃/BiInO₃ on BiInO₃(001)", "family": "junctions of perovskite oxides", "design": {"substrate": "BiInO3", "face": "001", "first": "BaSn0.75Ti0.25O3", "second": "BiInO3"}, "junction": "BaSn₀.₇₅Ti₀.₂₅O₃/BiInO₃ on BiInO₃(001)", "structure": "perovskite", "substrate": "BiInO₃", "face": "(001)", "method": {"program": "dft", "version": "0.2.0 for most permittivities and relaxations of superlattices", "settings": "PAW at 520 eV. Each layer is relaxed in r²SCAN as a strained bulk crystal. Its band edges are those of a dielectric-dependent hybrid, which is PBE0 with its share of exact exchange set once to the inverse of the layer's electronic permittivity in r²SCAN. r²SCAN adds the shifts from a finer k-mesh and from spin–orbit coupling. The potentials at the atoms of an r²SCAN superlattice line up the two layers, whose middles are held while the interfaces relax, and the barriers are the mean of its two interfaces'."}, "check_against_measurements": {"summary": "The barrier for holes was compared with five measured junctions (Schafranek et al., 2011; Treske et al., 2015; Baniecki et al., 2017; Kim et al., 2019; Hoffmann et al., 2026), which are too few for a verdict. Two of the five are photoemission values that their authors think 0.3 and 0.4 eV too small, and two more junctions were left out since laboratories disagree. Its mean error was 0.58 eV in a value, more than the measured values' mean size of 0.34 eV, and 0.43 eV in a change between two junctions, which beats predicting no change (0.73 eV) only through one of the five. Two barriers calculated as 1.1 eV were measured as 0.16 and 0.30 eV, and one calculated as −0.54 eV as 0.15 eV. HSE06, which hadn't been chosen beforehand, did better on the same five, with 0.37 eV in a value and 0.16 eV in a change. The barrier for electrons did worse than predicting no change, with a mean error of 1.2 eV on six junctions, whose values were derived from valence offsets and gaps, or from tunnelling fits that their authors call underestimates (Kim et al., 2017 and 2019; Cho et al., 2021). Alloys and the gaps are unchecked.", "properties": {"barrier for holes": {"bar": "missed, with too few cases, an error in a change of 0.43 eV, against a bar of 0.35 and 0.73 for predicting no change, and an error in a value of 0.58 eV, against a bar of 0.17", "least_change_taken_as_resolved": "0.75 eV"}}, "failed": {"barrier for electrons": "an error in a change of 0.83 eV, against a bar of 0.13 and 0.27 for predicting no change"}}, "warnings": "An alloy is one small ordered cell, the interfaces are undoped, and the atoms don't vibrate. Whether a layer could be grown, or would relax its strain, separate or take another structure, is untested. Each bulk layer keeps a centre of inversion, so a ferroelectric is calculated unpolarised. The superlattice's free planes can polarise. In five junctions with a titanate, barring their moves in the plane changed the r²SCAN line-up by up to 0.05 eV. Relaxed in the DFT code's r²SCAN, eleven alloys' lattice constants lay from 0.1% below to 0.8% above the interpolated ones, so an alloy's strains can be out by that much. Two B cations in equal amounts are in rock-salt order, whose gap may be far from a random alloy's. The layers share an AO plane at one interface and a BO₂ plane at the other, and the barriers are the mean of the two. Those planes leave no charge even where the cations' valences differ, so any electron gas is left out.", "definitions": "The barrier for electrons is the second layer's conduction edge less the first's, and that for holes is the first's valence edge less the second's. Of the four methods, the last is the result, and the only one that the check against measurements speaks of. The substrate only sets the lattice in the plane. Strain is positive under tension, against a lattice that in an alloy is interpolated linearly between calculated ones.", "barriers_from_the_first_layer_into_the_second_eV": {"r²SCAN": {"electrons": 0.576, "holes": -0.504}, "HSE06": {"electrons": 0.61, "holes": -0.808}, "dielectric-dependent hybrid": {"electrons": 0.478, "holes": -0.989}, "that hybrid with spin–orbit coupling": {"electrons": 0.071, "holes": -0.96}}, "calculated_alignment": "between straddling and staggered, as one barrier is under 0.1 eV", "layers": [{"material": "BaSn₀.₇₅Ti₀.₂₅O₃", "is_an_ordered_model_of_an_alloy": true, "strains_along_the_cell_vectors_in_the_plane_percent": [-0.03, -0.03], "principal_strains_in_the_plane_percent": [-0.03, -0.03], "strain_along_the_growth_percent": 0.02, "mean_bonds_A": {"Sn–O": 2.066, "Ti–O": 1.996}, "mean_B_O_B_angles_degrees": {"in the plane": 180.0, "across the plane": 180.0}, "electronic_permittivity_r2scan": 4.57, "share_of_exact_exchange": 0.219, "orbitals_of_the_edges_r2scan": {"valence": {"O 2p": 1.0}, "conduction": {"O 2s": 0.212, "O 2p": 0.163, "Sn 5s": 0.534, "Ti 4s": 0.023, "Ti 3d": 0.013, "Ba 5s": 0.008, "Ba 6s": 0.044}}, "gap_eV": {"r²SCAN": 2.942, "HSE06": 3.884, "dielectric-dependent hybrid": 4.32, "that hybrid with spin–orbit coupling": 4.321}, "structure_before_relaxing_A": {"symbols": ["O", "O", "O", "O", "O", "O", "O", "O", "O", "O", "O", "O", "Sn", "Sn", "Sn", "Ti", "Ba", "Ba", "Ba", "Ba"], "cell": [[5.792, 0.0, 0.0], [0.0, 5.792, 0.0], [0.0, 0.0, 8.195698]], "positions": [[1.3032, 1.5928, -0.204891], [4.1992, 1.3032, 0.204891], [1.5928, 4.4888, -0.204891], [4.4888, 4.1992, 0.204891], [0.289602, 0.0, 2.048924], [2.606398, 2.896, 2.048924], [1.3032, 1.5928, 4.30274], [4.1992, 1.3032, 3.892957], [1.5928, 4.4888, 4.30274], [4.4888, 4.1992, 3.892957], [-0.289602, 0.0, 6.146773], [3.185602, 2.896, 6.146773], [0.0, 0.0, 0.0], [2.896, 2.896, 0.0], [0.0, 0.0, 4.097849], [2.896, 2.896, 4.097849], [2.896, 0.0, 2.048924], [0.0, 2.896, 2.048924], [2.896, 0.0, 6.146773], [0.0, 2.896, 6.146773]]}, "structure_after_relaxing_A": {"symbols": ["O", "O", "O", "O", "O", "O", "O", "O", "O", "O", "O", "O", "Sn", "Sn", "Sn", "Ti", "Ba", "Ba", "Ba", "Ba"], "cell": [[5.792, 0.0, 0.0], [0.0, 5.792, 0.0], [1e-06, -1.3e-05, 8.195701]], "positions": [[1.448477, 1.449334, 8.195637], [4.342651, 1.448476, 4.7e-05], [1.44935, 4.343512, 8.195654], [4.343524, 4.342653, 6.4e-05], [6.7e-05, -3e-06, 2.056805], [2.89595, 2.896013, 2.108998], [1.482115, 1.481927, 4.097886], [4.310053, 1.482103, 4.09782], [1.481948, 4.309884, 4.097881], [4.309887, 4.31006, 4.097815], [5.791934, -1e-05, 6.138896], [2.896051, 2.895975, 6.086702], [-0.0, -0.0, -0.0], [2.896, 2.896, -0.0], [1e-06, -6e-06, 4.09785], [2.896001, 2.895994, 4.09785], [2.895997, 1e-06, 2.077638], [1e-05, 2.895989, 2.077632], [2.896004, -1.4e-05, 6.118063], [-9e-06, 2.895999, 6.118069]]}}, {"material": "BiInO₃", "is_an_ordered_model_of_an_alloy": false, "strains_along_the_cell_vectors_in_the_plane_percent": [0.0, 0.0], "principal_strains_in_the_plane_percent": [0.0, 0.0], "strain_along_the_growth_percent": -0.2, "mean_bonds_A": {"In–O": 2.182}, "mean_B_O_B_angles_degrees": {"in the plane": 140.2, "across the plane": 137.7}, "electronic_permittivity_r2scan": 5.78, "share_of_exact_exchange": 0.173, "orbitals_of_the_edges_r2scan": {"valence": {"O 2p": 0.772, "In 4d": 0.006, "Bi 6s": 0.2, "Bi 6p": 0.021}, "conduction": {"O 2s": 0.158, "O 2p": 0.066, "In 5s": 0.282, "In 5p": 0.054, "Bi 6s": 0.019, "Bi 6p": 0.42}}, "gap_eV": {"r²SCAN": 3.014, "HSE06": 3.686, "dielectric-dependent hybrid": 3.809, "that hybrid with spin–orbit coupling": 3.432}, "structure_before_relaxing_A": {"symbols": ["O", "O", "O", "O", "O", "O", "O", "O", "O", "O", "O", "O", "In", "In", "In", "In", "Bi", "Bi", "Bi", "Bi"], "cell": [[5.792, 0.0, 0.0], [0.0, 5.792, 0.0], [0.0, 0.0, 8.191]], "positions": [[1.3032, 1.5928, -0.204778], [4.1992, 1.3032, 0.204778], [1.5928, 4.4888, -0.204778], [4.4888, 4.1992, 0.204778], [0.289596, 0.0, 2.04775], [2.606404, 2.896, 2.04775], [1.3032, 1.5928, 4.300278], [4.1992, 1.3032, 3.890722], [1.5928, 4.4888, 4.300278], [4.4888, 4.1992, 3.890722], [-0.289596, 0.0, 6.14325], [3.185596, 2.896, 6.14325], [0.0, 0.0, 0.0], [2.896, 2.896, 0.0], [0.0, 0.0, 4.0955], [2.896, 2.896, 4.0955], [2.896, 0.0, 2.04775], [0.0, 2.896, 2.04775], [2.896, 0.0, 6.14325], [0.0, 2.896, 6.14325]]}, "structure_after_relaxing_A": {"symbols": ["O", "O", "O", "O", "O", "O", "O", "O", "O", "O", "O", "O", "In", "In", "In", "In", "Bi", "Bi", "Bi", "Bi"], "cell": [[5.792, 0.0, 0.0], [0.0, 5.792, 0.0], [0.0, 0.0, 8.174928]], "positions": [[1.026918, 1.819899, 7.691001], [3.922918, 1.076101, 0.483927], [1.869082, 4.715899, 7.691001], [4.765082, 3.972101, 0.483927], [0.757773, 0.227139, 2.043732], [2.138227, 3.123139, 2.043732], [1.026918, 1.819899, 4.571391], [3.922918, 1.076101, 3.603537], [1.869082, 4.715899, 4.571391], [4.765082, 3.972101, 3.603537], [5.034227, -0.227139, 6.131196], [3.653773, 2.668861, 6.131196], [-0.0, 0.0, -0.0], [2.896, 2.896, -0.0], [0.0, 0.0, 4.087464], [2.896, 2.896, 4.087464], [2.942286, -0.217598, 2.043732], [-0.046286, 2.678402, 2.043732], [2.849714, 0.217598, 6.131196], [0.046286, 3.113598, 6.131196]]}}], "superlattice": {"thicknesses_A": {"BaSn₀.₇₅Ti₀.₂₅O₃": 22.5, "BiInO₃": 26.6}, "atoms_held": [1, 3, 6, 8, 11, 14, 17, 20, 23, 26, 29, 31, 34, 36, 39, 42, 45, 48, 51, 53, 56, 59, 63, 66, 70, 73, 76, 79, 82, 85, 89, 92, 95, 98, 102, 105, 108, 111, 115, 118], "structure_before_relaxing_A": {"symbols": ["O", "O", "O", "O", "O", "O", "O", "O", "O", "O", "O", "O", "O", "O", "O", "O", "O", "O", "O", "O", "O", "O", "O", "O", "O", "O", "O", "O", "O", "O", "O", "O", "O", "Sn", "Sn", "Sn", "Sn", "Sn", "Sn", "Sn", "Sn", "Ti", "Ti", "Ti", "Ba", "Ba", "Ba", "Ba", "Ba", "Ba", "Ba", "Ba", "Ba", "Ba", "Ba", "O", "O", "O", "O", "O", "O", "O", "O", "O", "O", "O", "O", "O", "O", "O", "O", "O", "O", "O", "O", "O", "O", "O", "O", "O", "O", "O", "O", "O", "O", "O", "O", "O", "O", "O", "O", "O", "O", "O", "In", "In", "In", "In", "In", "In", "In", "In", "In", "In", "In", "In", "In", "Bi", "Bi", "Bi", "Bi", "Bi", "Bi", "Bi", "Bi", "Bi", "Bi", "Bi", "Bi", "Bi"], "cell": [[5.792, 0.0, 0.0], [0.0, 5.792, 0.0], [3e-06, -3.6e-05, 49.106694]], "positions": [[1.448479, 1.449311, 49.10663], [1.448477, 1.449334, 8.195637], [1.448478, 1.449321, 16.391338], [4.342652, 1.448463, 8.195748], [4.342653, 1.44845, 16.391449], [1.449352, 4.343489, 49.106647], [1.44935, 4.343512, 8.195654], [1.449351, 4.343499, 16.391355], [4.343525, 4.34264, 8.195765], [4.343526, 4.342627, 16.391466], [6.7e-05, 5.791997, 2.056805], [6.8e-05, 5.791984, 10.252506], [6.9e-05, 5.791971, 18.448207], [2.89595, 2.896013, 2.108998], [2.895951, 2.896, 10.304699], [2.895952, 2.895987, 18.5004], [1.482115, 1.481927, 4.097886], [1.482116, 1.481914, 12.293587], [1.482117, 1.481901, 20.489288], [4.310053, 1.482103, 4.09782], [4.310054, 1.48209, 12.293521], [4.310055, 1.482077, 20.489222], [1.481948, 4.309884, 4.097881], [1.481949, 4.309871, 12.293582], [1.48195, 4.309858, 20.489283], [4.309887, 4.31006, 4.097815], [4.309888, 4.310047, 12.293516], [4.309889, 4.310034, 20.489217], [5.791934, 5.79199, 6.138896], [5.791935, 5.791977, 14.334597], [2.896051, 2.895975, 6.086702], [2.896052, 2.895962, 14.282403], [2.896053, 2.895949, 22.478104], [-0.0, -0.0, 0.0], [1e-06, 5.791987, 8.195701], [2e-06, 5.791974, 16.391402], [2.896001, 2.895987, 8.195701], [2.896002, 2.895974, 16.391402], [1e-06, 5.791994, 4.09785], [2e-06, 5.791981, 12.293551], [3e-06, 5.791968, 20.489252], [2.896001, 2.895994, 4.09785], [2.896002, 2.895981, 12.293551], [2.896003, 2.895968, 20.489252], [2.895997, 1e-06, 2.077638], [2.895998, 5.791988, 10.273339], [2.895999, 5.791975, 18.46904], [1e-05, 2.895989, 2.077632], [1.1e-05, 2.895976, 10.273333], [1.2e-05, 2.895963, 18.469034], [2.896004, 5.791986, 6.118063], [2.896005, 5.791973, 14.313764], [5.791991, 2.895999, 6.118069], [5.791992, 2.895986, 14.31377], [5.791993, 2.895973, 22.509471], [1.026921, 1.819863, 24.097983], [1.026921, 1.819863, 32.272911], [1.026921, 1.819863, 40.447839], [3.922921, 1.076065, 25.065837], [3.922921, 1.076065, 33.240765], [3.922921, 1.076065, 41.415693], [3.922918, 1.076101, 0.483927], [1.869085, 4.715863, 24.097983], [1.869085, 4.715863, 32.272911], [1.869085, 4.715863, 40.447839], [4.765085, 3.972065, 25.065837], [4.765085, 3.972065, 33.240765], [4.765085, 3.972065, 41.415693], [4.765082, 3.972101, 0.483927], [0.757776, 0.227103, 26.625642], [0.757776, 0.227103, 34.80057], [0.757776, 0.227103, 42.975498], [2.13823, 3.123103, 26.625642], [2.13823, 3.123103, 34.80057], [2.13823, 3.123103, 42.975498], [1.026921, 1.819863, 29.153301], [1.026921, 1.819863, 37.328229], [1.026921, 1.819863, 45.503157], [3.922921, 1.076065, 28.185447], [3.922921, 1.076065, 36.360375], [3.922921, 1.076065, 44.535303], [1.869085, 4.715863, 29.153301], [1.869085, 4.715863, 37.328229], [1.869085, 4.715863, 45.503157], [4.765085, 3.972065, 28.185447], [4.765085, 3.972065, 36.360375], [4.765085, 3.972065, 44.535303], [5.03423, 5.564825, 22.538178], [5.03423, 5.564825, 30.713106], [5.03423, 5.564825, 38.888034], [5.03423, 5.564825, 47.062962], [3.653776, 2.668825, 30.713106], [3.653776, 2.668825, 38.888034], [3.653776, 2.668825, 47.062962], [3e-06, 5.791964, 24.58191], [3e-06, 5.791964, 32.756838], [3e-06, 5.791964, 40.931766], [2.896003, 2.895964, 24.58191], [2.896003, 2.895964, 32.756838], [2.896003, 2.895964, 40.931766], [2.896, 2.896, 0.0], [3e-06, 5.791964, 28.669374], [3e-06, 5.791964, 36.844302], [3e-06, 5.791964, 45.01923], [2.896003, 2.895964, 28.669374], [2.896003, 2.895964, 36.844302], [2.896003, 2.895964, 45.01923], [2.942289, 5.574366, 26.625642], [2.942289, 5.574366, 34.80057], [2.942289, 5.574366, 42.975498], [5.745717, 2.678366, 26.625642], [5.745717, 2.678366, 34.80057], [5.745717, 2.678366, 42.975498], [2.849717, 0.217562, 22.538178], [2.849717, 0.217562, 30.713106], [2.849717, 0.217562, 38.888034], [2.849717, 0.217562, 47.062962], [0.046289, 3.113562, 30.713106], [0.046289, 3.113562, 38.888034], [0.046289, 3.113562, 47.062962]]}, "structure_after_relaxing_A": {"symbols": ["O", "O", "O", "O", "O", "O", "O", "O", "O", "O", "O", "O", "O", "O", "O", "O", "O", "O", "O", "O", "O", "O", "O", "O", "O", "O", "O", "O", "O", "O", "O", "O", "O", "Sn", "Sn", "Sn", "Sn", "Sn", "Sn", "Sn", "Sn", "Ti", "Ti", "Ti", "Ba", "Ba", "Ba", "Ba", "Ba", "Ba", "Ba", "Ba", "Ba", "Ba", "Ba", "O", "O", "O", "O", "O", "O", "O", "O", "O", "O", "O", "O", "O", "O", "O", "O", "O", "O", "O", "O", "O", "O", "O", "O", "O", "O", "O", "O", "O", "O", "O", "O", "O", "O", "O", "O", "O", "O", "O", "In", "In", "In", "In", "In", "In", "In", "In", "In", "In", "In", "In", "In", "Bi", "Bi", "Bi", "Bi", "Bi", "Bi", "Bi", "Bi", "Bi", "Bi", "Bi", "Bi", "Bi"], "cell": [[5.792, 0.0, 0.0], [0.0, 5.792, 0.0], [3e-06, -3.6e-05, 49.106694]], "positions": [[1.063023, 1.7239, 48.797994], [1.448477, 1.449334, 8.195637], [1.448693, 1.438696, 16.377408], [4.342652, 1.448463, 8.195748], [4.34317, 1.438546, 16.402588], [1.565632, 4.601168, 48.706798], [1.44935, 4.343512, 8.195654], [1.449009, 4.330299, 16.357965], [4.343525, 4.34264, 8.195765], [4.34263, 4.330653, 16.385818], [0.131832, 5.765405, 2.037636], [6.8e-05, 5.791984, 10.252506], [0.034413, 5.737563, 18.429609], [2.771578, 2.925426, 2.17672], [2.895951, 2.896, 10.304699], [2.85505, 2.888181, 18.474188], [1.486502, 1.445167, 4.145281], [1.482116, 1.481914, 12.293587], [1.453344, 1.455322, 20.493769], [4.311213, 1.462138, 4.06514], [4.310054, 1.48209, 12.293521], [4.304083, 1.445813, 20.36757], [1.449185, 4.278817, 4.172794], [1.481949, 4.309871, 12.293582], [1.476078, 4.272342, 20.523451], [4.297655, 4.308286, 4.079357], [4.309888, 4.310047, 12.293516], [4.301675, 4.259631, 20.415506], [5.764323, 5.791337, 6.145316], [5.791935, 5.791977, 14.334597], [2.910909, 2.883549, 6.101882], [2.896052, 2.895962, 14.282403], [3.037501, 2.620501, 22.419076], [-0.077482, 0.036529, -0.039969], [1e-06, 5.791987, 8.195701], [0.002076, 5.777747, 16.383373], [2.896001, 2.895987, 8.195701], [2.894218, 2.888236, 16.371961], [-0.010015, 5.771168, 4.105139], [2e-06, 5.791981, 12.293551], [0.017396, 5.785436, 20.464939], [2.850095, 2.88232, 4.105579], [2.896002, 2.895981, 12.293551], [2.9313, 2.925609, 20.419952], [2.875219, -0.038859, 2.138274], [2.895998, 5.791988, 10.273339], [2.894271, 5.792455, 18.471646], [-0.034246, 2.845991, 2.156725], [1.1e-05, 2.895976, 10.273333], [0.010521, 2.872522, 18.43838], [2.892525, 5.784396, 6.134965], [2.896005, 5.791973, 14.313764], [5.774265, 2.885804, 6.137686], [5.791992, 2.895986, 14.31377], [5.858481, 2.963256, 22.435828], [1.060463, 1.918322, 24.574746], [1.026921, 1.819863, 32.272911], [1.06093, 1.824959, 40.431618], [3.998722, 1.090451, 24.599446], [3.922921, 1.076065, 33.240765], [4.036737, 1.168902, 41.518637], [4.054308, 1.135879, 0.167895], [1.959204, 4.810917, 24.127206], [1.869085, 4.715863, 32.272911], [1.902027, 4.733888, 40.449838], [4.797911, 3.997396, 24.980136], [4.765085, 3.972065, 33.240765], [4.823901, 3.961643, 41.348279], [4.701561, 4.021816, 0.059723], [0.709612, 0.236598, 26.713512], [0.757776, 0.227103, 34.80057], [0.766773, 0.24309, 42.95168], [2.198742, 3.272223, 26.659217], [2.13823, 3.123103, 34.80057], [2.161249, 3.162928, 42.931463], [1.023774, 1.859646, 29.198697], [1.026921, 1.819863, 37.328229], [1.280392, 1.656552, 45.65131], [3.861796, 1.093072, 28.291745], [3.922921, 1.076065, 36.360375], [3.921702, 1.023554, 44.728348], [1.864819, 4.773369, 29.092353], [1.869085, 4.715863, 37.328229], [1.954538, 4.782848, 45.273596], [4.537254, 4.173654, 28.045899], [4.765085, 3.972065, 36.360375], [4.749316, 3.996553, 44.446034], [5.419245, 5.795719, 22.489331], [5.029262, 5.583349, 30.730555], [5.03423, 5.564825, 38.888034], [5.230745, 5.535582, 47.021755], [3.673804, 2.679656, 30.739618], [3.653776, 2.668825, 38.888034], [3.527724, 2.674956, 47.027305], [0.150214, 5.771948, 24.621033], [3e-06, 5.791964, 32.756838], [0.013291, 5.813364, 40.92394], [2.925196, 2.983192, 24.569133], [2.896003, 2.895964, 32.756838], [2.916518, 2.895014, 40.916155], [2.870479, 2.915415, 0.00785], [-0.039974, 5.82389, 28.697544], [3e-06, 5.791964, 36.844302], [0.054049, 5.802617, 44.985855], [2.90965, 2.92404, 28.71169], [2.896003, 2.895964, 36.844302], [2.894232, 2.923739, 44.978531], [2.974234, 5.50681, 26.746994], [2.942289, 5.574366, 34.80057], [2.915965, 5.536598, 43.064764], [5.894344, 2.654552, 26.463288], [5.745717, 2.678366, 34.80057], [5.729177, 2.704535, 42.892064], [3.174623, 0.354726, 22.630605], [2.856713, 0.248057, 30.683858], [2.849717, 0.217562, 38.888034], [2.858506, 0.382476, 46.863916], [0.068838, 3.11923, 30.761248], [0.046289, 3.113562, 38.888034], [-0.074415, 3.199174, 47.293955]]}}, "run_times": ["r²SCAN relaxation of a strained layer in the DFT code, 4 runs (20 atoms): 47 to 98 s each on 16 vCPUs (AMD EPYC, Intel Xeon).", "r²SCAN bands and permittivity of a strained layer in the DFT code (20 atoms): 331 s on 16 vCPUs (AMD EPYC).", "r²SCAN, HSE06, dielectric-dependent hybrid and spin–orbit levels of a strained layer in the DFT code, 2 runs (20 atoms): 171 to 452 s each on 16 vCPUs (AMD EPYC, Intel Xeon).", "r²SCAN bands and permittivity of a strained layer in the DFT code (20 atoms): 115 s on 16 vCPUs (Intel Xeon).", "r²SCAN relaxation of the superlattice (120 atoms): 594 s on 16 vCPUs (Intel Xeon)."]}